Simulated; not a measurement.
{"formula": "PuSbO5", "space_group": "C2/c", "property": "electric field gradients and quadrupole couplings", "method": {"name": "r²SCAN+U (U = 1 eV on Pu)", "program": "dft", "known_error": "In our tests on 74 crystals, none a known magnet or with a U, 83 quadrupole couplings lay typically 10% from the measured ones, but small ones can be far off, and in four salts with nearly degenerate d orbitals Fe's Mössbauer splittings were mostly 1.6 to 3 times too large."}, "notes": ["The gradients are for atoms at rest. Vzz is the tensor's principal value of largest size. A coupling is the size of eQVzz/h, for the isotope's tabulated quadrupole moment Q (Stone, IAEA, INDC(NDS)-0833, 2021). A site's number counts its element's sites in the structure's order.", "Spin–orbit coupling is left out, which can move the gradients at and beside Pu and Sb. In our tests it moved some heavy elements' by next to nothing, and Bi's in Bi₂Se₃ by over half.", "The gradients are those of the magnetic state, whose order, uneven filling of the orbitals or slight distortion can give a site a gradient or an asymmetry that the structure's symmetry forbids. Where it makes a site's atoms differ, the largest is given. An NQR line leaves out the hyperfine field of that order, which would split it.", "The remaining notes are on the crystal's structure and ground state.", "With spin–orbit coupling a gap in r²SCAN+U is usually too narrow, so it needn't be nearer the real one than the gap without.", "r²SCAN+U can choose the wrong magnetic order, or give one to a crystal that really has none."], "caution": "Some of these results are doubtful; see the notes after them.", "values": {"sites": {"Pu": {"Vzz_1e21_V_per_m2": null}, "Sb": {"Vzz_1e21_V_per_m2": -17.4, "asymmetry": 0.78, "Vzz_axis": "along b (towards a neighbouring O)", "isotope": "121Sb", "quadrupole_coupling_size_MHz": 228, "highest_NQR_line_MHz": 62.7}, "O1": {"Vzz_1e21_V_per_m2": 11.1, "asymmetry": 0.7, "isotope": "17O", "quadrupole_coupling_size_MHz": 6.9, "highest_NQR_line_MHz": 1.92}, "O2": {"Vzz_1e21_V_per_m2": 10.1, "asymmetry": 0.57, "isotope": "17O", "quadrupole_coupling_size_MHz": 6.27, "highest_NQR_line_MHz": 1.78}, "O3": {"Vzz_1e21_V_per_m2": 9.56, "asymmetry": 0.03, "isotope": "17O", "quadrupole_coupling_size_MHz": 5.92, "highest_NQR_line_MHz": 1.78}}}, "structure": {"cell": {"a": 8.74, "b": 6.455, "c": 7.609, "beta": 115.37}, "sites": [["Pu", "4e", 0, 0.4638, 0.25], ["Sb", "4a", 0, 0, 0], ["O", "4e", 0, 0.0804, 0.25], ["O", "8f", 0.0131, 0.2955, 0.9743], ["O", "8f", 0.2437, 0.4706, 0.3687]], "relaxed_in": "r²SCAN+U (U = 1 eV on Pu)", "starting_structure": "a guess, made by putting other elements into another crystal's structure, and relaxing or resizing it with learned potentials"}, "ground_state": {"method": "r²SCAN+U", "program": "dft", "energy_above_hull_meV_per_atom": 10, "magnetic_order": "antiferromagnetic"}, "notes_on_the_results": {"notes": ["In 10²¹ V/m², Vzz comes out as +26.5 (asymmetry 0.91) at Pu. That isn't given as a value, since the f shell may be partly filled, and this calculation can't be relied on for which of its orbitals are filled.", "By Löwdin's projections, Sb's p orbital along the axis of Vzz holds 0.57 electrons, and the two across it 0.56 each on average. These counts move charge from anions to cations, so they compare only between sites with like neighbours, and to about 0.03 electron. In our tests an imbalance of under 0.2 electron followed the gradient poorly.", "Where the asymmetry is near 1, Vzz's sign and axis say little.", "The remaining notes are on the crystal's structure and ground state.", "The ground state's moments on plutonium are the spins alone, without the orbital moments that spin–orbit coupling brings. The real moments on plutonium, and their order, may be quite different, or they may vanish.", "An order of the f orbitals strains the crystal by up to 0.2% and shifts atoms by up to 0.03 Å, which is averaged out in the structure that is given.", "The electrons with a U may settle in several states, and this is the lowest that a search found in this cell."]}, "run_times": {"this_property": ["r²SCAN+U single point with electric field gradients (14 atoms, 216 k-points, spin-polarised): 62 s on 16 vCPUs (AMD EPYC).", "r²SCAN+U single point (14 atoms, 216 k-points, spin-polarised): 74 s on 16 vCPUs (AMD EPYC).", "Together these used 36 vCPU-minutes."]}}